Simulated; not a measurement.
{"formula": "Sc5SbSe4", "space_group": "Immm", "property": "band gap", "method": {"name": "HSE06, without phonons or spin–orbit coupling", "program": "dft", "known_error": "In our tests HSE06 closed several narrow gaps, of up to 0.3 eV, and an optical one of 0.75 eV. A zero can also be false where the real crystal has a lower symmetry."}, "notes": ["The calculation keeps the crystal's symmetry, so it could miss a gap that needs orbitals or charges to order, or atoms to pair."], "structure": {"cell": {"a": 3.924, "b": 5.564, "c": 19.598}, "sites": [["Sc", "2a", 0, 0, 0], ["Sc", "4i", 0, 0, 0.1993], ["Sc", "4i", 0, 0, 0.3931], ["Sb", "2d", 0.5, 0, 0.5], ["Se", "4j", 0.5, 0, 0.101], ["Se", "4j", 0.5, 0, 0.2967]], "relaxed_in": "r²SCAN", "starting_structure": "a calculated one from the Alexandria database"}, "values": {"band_gap_eV": 0.0, "band_gap_with_spin_orbit_eV": null}, "ground_state": {"method": "r²SCAN", "program": "dft", "energy_above_hull_meV_per_atom": 44, "band_gap_eV": 0.0, "band_gap_with_spin_orbit_eV": 0.0, "magnetic_order": "none"}, "notes_on_the_results": {"notes": ["HSE06 with spin–orbit coupling wasn't run, since so plain a metal would have no gap with it either."]}, "run_times": {"this_property": ["HSE06 single point with band energies (10 atoms, 100 k-points, bands at 9 k-points): 2.5 min on 16 vCPUs (AMD EPYC)."]}}